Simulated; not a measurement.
{"material": "amorphous Ta₀.₈Hf₀.₂O₂.₄ on 4H-SiC", "family": "amorphous insulators on GaN and silicon carbide", "design": {"channel": "4H-SiC", "host": "Ta", "guest": "Hf", "share": 0.2, "nitrogen": 0}, "what": "one cell of amorphous Ta₀.₈Hf₀.₂O₂.₄", "formula": "Hf6Ta24O72", "method": "Quenched from the melt with the learned potential PET-MAD, which also gave the vibrations, and relaxed with its cell in r²SCAN (our DFT code). The gap with vibrations is from one snapshot, so its difference from the gap at rest is noisy. A gap is at Γ. It passes over one filled level for every 20 anions, and up to as many empty ones that are spread over fewer than ten atoms. The optical permittivity is from r²SCAN in VASP.", "check_against_measurements": {"summary": "Barriers for holes were compared with 18 photoemission values from three groups, mostly of simple oxides on GaN. A change of insulator within one group's values was 0.63 eV off, against 1.03 eV for predicting no change, but among the metal oxides alone it was hardly better than predicting no change. Barriers for electrons failed the same check (1.6 eV off, no better than no change), and oxynitrides, the interface's own dipole and the other properties are unchecked.", "properties": {"barrier for holes": {"bar": "missed, with an error in a change of 0.63 eV, where 0.5 was allowed and predicting no change gives 1.03", "least_change_taken_as_resolved": "0.65 eV"}}, "failed": {"barrier for electrons": "an error in a change of 1.63 eV, against a bar of 0.50 and 1.60 for predicting no change"}}, "known_limit": "Against 12 measured cases on GaN and SiC, ten of this method's conduction edges were within about 0.8 eV, as often high as low. MgO's was about 3 eV too low, and that of an oxide of Al and Ti 1.5 eV too high. So a change in the barrier for electrons between insulators was no better than predicting none.", "caveats": ["By our own rule, a cell is partly crystallised if its cations' strongest Bragg peak is over half a perfect crystal's. Glassy ones have 0.15 to 0.4 of it, and some lie between.", "The hybrid's gaps of these glasses can miss those of real films by about 2 eV either way. Silica's is 9.9 eV against a measured 8.9 (Afanas'ev and Stesmans, 2000), and MgO's barriers on GaN are 2.3 eV for holes and 0.1 for electrons, against a measured 1.2 and 2.8 (Supardan and colleagues, 2019)."], "quench_ps": 14.1, "partly_crystallised": false, "density_g_cm3": 7.079, "optical_permittivity_zz": 3.908, "gap_ev": {"r2scan": 4.192, "hse06": 5.256, "dielectric_dependent_pbe0": 6.079, "dielectric_dependent_pbe0_with_vibrations": 5.973}, "cations": {"Hf": {"anions_around": 5.833, "median_bond_angstrom": 2.068}, "Ta": {"anions_around": 5.417, "median_bond_angstrom": 1.938}}, "largest_force_left_ev_angstrom": 0.03, "structure_from_learned_potential": {"lattice_angstrom": [[11.539, 0.0, 0.0], [0.0, 11.539, 0.0], [0.0, 0.0, 11.539]], "sites_fractional": [["O", 0.6728, 0.0761, 0.7932], ["O", 0.1375, 0.0956, 0.9096], ["O", 0.5163, 0.5315, 0.7786], ["O", 0.243, 0.5528, 0.5235], ["Ta", 0.5384, 0.1004, 0.2657], ["O", 0.0248, 0.5054, 0.567], ["O", 0.7751, 0.8379, 0.8148], ["O", 0.3174, 0.1788, 0.5101], ["O", 0.3751, 0.1362, 0.29], ["Ta", 0.0351, 0.9787, 0.2607], ["Hf", 0.1519, 0.1552, 0.6319], ["Ta", 0.0463, 0.2693, 0.3441], ["O", 0.363, 0.8166, 0.1856], ["O", 0.6909, 0.7809, 0.3404], ["Hf", 0.2782, 0.8553, 0.6721], ["O", 0.9157, 0.5041, 0.986], ["O", 0.7994, 0.5916, 0.4622], ["Ta", 0.1385, 0.5928, 0.6593], ["O", 0.144, 0.7849, 0.02], ["O", 0.4272, 0.7249, 0.9687], ["O", 0.0716, 0.5698, 0.1097], ["O", 0.5811, 0.2378, 0.1899], ["O", 0.0848, 0.789, 0.2361], ["O", 0.1774, 0.8837, 0.8124], ["Ta", 0.1759, 0.938, 0.9644], ["O", 0.2037, 0.3957, 0.1219], ["Ta", 0.0014, 0.1847, 0.8843], ["Ta", 0.2862, 0.2804, 0.2015], ["O", 0.8848, 0.9212, 0.2513], ["O", 0.391, 0.7287, 0.6497], ["O", 0.907, 0.3563, 0.3974], ["O", 0.778, 0.9618, 0.5236], ["O", 0.6463, 0.5895, 0.9732], ["O", 0.9354, 0.7438, 0.9463], ["Ta", 0.3137, 0.4908, 0.3905], ["Hf", 0.4731, 0.563, 0.9454], ["O", 0.4339, 0.175, 0.8729], ["Hf", 0.319, 0.0187, 0.4231], ["Ta", 0.5731, 0.4043, 0.2069], ["Ta", 0.0432, 0.4045, 0.0578], ["O", 0.6047, 0.5517, 0.5902], ["O", 0.5005, 0.0094, 0.142], ["Ta", 0.0154, 0.7148, 0.0946], ["O", 0.0673, 0.9854, 0.1013], ["O", 0.5646, 0.3262, 0.6621], ["Ta", 0.6546, 0.4455, 0.7142], ["Ta", 0.7526, 0.8466, 0.1865], ["Ta", 0.7491, 0.9722, 0.8941], ["Ta", 0.8854, 0.6999, 0.7979], ["O", 0.2576, 0.241, 0.7421], ["O", 0.0147, 0.0278, 0.6427], ["O", 0.3282, 0.9527, 0.9995], ["O", 0.8527, 0.7225, 0.1532], ["O", 0.4078, 0.3821, 0.2804], ["O", 0.0233, 0.6105, 0.777], ["O", 0.7914, 0.3985, 0.6267], ["O", 0.557, 0.2152, 0.4188], ["O", 0.5678, 0.9419, 0.9263], ["O", 0.7802, 0.5782, 0.7888], ["O", 0.2329, 0.9975, 0.5787], ["O", 0.0199, 0.2323, 0.7355], ["O", 0.976, 0.1216, 0.3222], ["Ta", 0.9346, 0.9171, 0.565], ["Hf", 0.415, 0.5678, 0.6254], ["O", 0.489, 0.4869, 0.1005], ["Ta", 0.2522, 0.7845, 0.2924], ["O", 0.1949, 0.3782, 0.3517], ["O", 0.4999, 0.1122, 0.6395], ["O", 0.915, 0.7779, 0.6504], ["O", 0.2607, 0.6195, 0.2976], ["O", 0.2701, 0.5467, 0.7386], ["O", 0.3649, 0.4186, 0.9126], ["O", 0.0142, 0.9027, 0.4315], ["O", 0.9291, 0.2859, 0.9897], ["O", 0.7149, 0.4093, 0.1151], ["O", 0.1311, 0.3185, 0.9324], ["O", 0.8902, 0.0602, 0.883], ["O", 0.6741, 0.994, 0.2894], ["O", 0.6288, 0.4974, 0.3226], ["O", 0.3255, 0.218, 0.0585], ["Ta", 0.6448, 0.9096, 0.4413], ["Ta", 0.472, 0.8645, 0.0481], ["O", 0.1587, 0.1891, 0.2416], ["O", 0.4032, 0.9393, 0.7598], ["O", 0.3155, 0.8332, 0.4328], ["O", 0.592, 0.7889, 0.5282], ["Ta", 0.5046, 0.0574, 0.7934], ["O", 0.6974, 0.3735, 0.8614], ["Ta", 0.466, 0.2464, 0.5434], ["Ta", 0.757, 0.4742, 0.9743], ["O", 0.2007, 0.9645, 0.3061], ["Hf", 0.6232, 0.6321, 0.4377], ["O", 0.4971, 0.9904, 0.416], ["O", 0.4493, 0.5961, 0.4352], ["O", 0.3993, 0.4008, 0.5246], ["O", 0.1479, 0.7454, 0.6201], ["Ta", 0.2972, 0.2782, 0.8996], ["O", 0.995, 0.3513, 0.1986], ["O", 0.6018, 0.7993, 0.1245], ["O", 0.0883, 0.2353, 0.4984], ["Ta", 0.8809, 0.4649, 0.5114], ["O", 0.7639, 0.9471, 0.0554]]}, "structure_after_r2scan": {"lattice_angstrom": [[11.42, 0.013, -0.073], [0.013, 11.4, -0.223], [-0.073, -0.223, 11.835]], "sites_fractional": [["O", 0.673, 0.084, 0.8067], ["O", 0.1287, 0.1051, 0.9234], ["O", 0.5208, 0.5321, 0.7797], ["O", 0.2422, 0.5543, 0.5227], ["Ta", 0.5349, 0.0989, 0.2731], ["O", 0.025, 0.497, 0.5699], ["O", 0.7768, 0.8525, 0.8079], ["O", 0.3159, 0.1744, 0.5185], ["O", 0.369, 0.1353, 0.299], ["Ta", 0.0308, 0.9701, 0.2562], ["Hf", 0.1534, 0.1558, 0.6284], ["Ta", 0.0497, 0.2682, 0.3447], ["O", 0.3528, 0.8037, 0.1684], ["O", 0.6855, 0.7761, 0.3369], ["Hf", 0.2763, 0.8584, 0.6815], ["O", 0.9197, 0.535, 0.026], ["O", 0.8021, 0.5906, 0.4666], ["Ta", 0.1384, 0.5926, 0.6582], ["O", 0.1216, 0.788, 0.0051], ["O", 0.4347, 0.7232, 0.9592], ["O", 0.1081, 0.5794, 0.099], ["O", 0.5756, 0.234, 0.1987], ["O", 0.0779, 0.7859, 0.2193], ["O", 0.168, 0.8945, 0.8125], ["Ta", 0.1629, 0.9418, 0.9654], ["O", 0.2139, 0.3954, 0.1328], ["Ta", 0.9985, 0.2007, 0.8871], ["Ta", 0.2901, 0.2711, 0.2054], ["O", 0.8764, 0.9201, 0.2586], ["O", 0.3907, 0.7315, 0.6465], ["O", 0.9071, 0.3535, 0.3913], ["O", 0.7821, 0.9655, 0.5148], ["O", 0.663, 0.5668, 0.9719], ["O", 0.916, 0.7408, 0.9382], ["Ta", 0.3155, 0.4932, 0.3925], ["Hf", 0.4849, 0.5602, 0.9463], ["O", 0.4401, 0.1828, 0.8781], ["Hf", 0.3165, 0.0093, 0.4237], ["Ta", 0.5715, 0.4055, 0.2063], ["Ta", 0.0581, 0.4182, 0.0721], ["O", 0.6034, 0.5496, 0.5902], ["O", 0.4888, 0.0058, 0.1502], ["Ta", 0.0018, 0.7015, 0.0761], ["O", 0.0563, 0.9869, 0.1025], ["O", 0.5642, 0.3257, 0.6663], ["Ta", 0.6618, 0.4481, 0.7148], ["Ta", 0.7462, 0.8438, 0.1855], ["Ta", 0.7486, 0.9779, 0.9031], ["Ta", 0.8813, 0.7084, 0.7839], ["O", 0.2545, 0.2348, 0.7531], ["O", 0.0188, 0.031, 0.6331], ["O", 0.3178, 0.9501, 0.0013], ["O", 0.8488, 0.7201, 0.1517], ["O", 0.4118, 0.3847, 0.2805], ["O", 0.0222, 0.6168, 0.7731], ["O", 0.7868, 0.3905, 0.6148], ["O", 0.5571, 0.2109, 0.4264], ["O", 0.5677, 0.9479, 0.9336], ["O", 0.7762, 0.5895, 0.7602], ["O", 0.2381, 0.99, 0.5788], ["O", 0.02, 0.2307, 0.7405], ["O", 0.98, 0.1182, 0.3245], ["Ta", 0.9382, 0.9162, 0.5548], ["Hf", 0.4172, 0.5668, 0.6282], ["O", 0.4955, 0.4938, 0.1023], ["Ta", 0.2466, 0.778, 0.2765], ["O", 0.2009, 0.3677, 0.3533], ["O", 0.4985, 0.1091, 0.6457], ["O", 0.9142, 0.7828, 0.6419], ["O", 0.257, 0.6126, 0.2983], ["O", 0.2709, 0.5439, 0.7347], ["O", 0.3673, 0.4206, 0.9161], ["O", 0.0176, 0.8924, 0.4256], ["O", 0.9201, 0.3224, 0.9792], ["O", 0.7129, 0.3887, 0.112], ["O", 0.1307, 0.3258, 0.9416], ["O", 0.8867, 0.076, 0.8985], ["O", 0.6695, 0.9916, 0.2894], ["O", 0.6342, 0.4997, 0.3188], ["O", 0.3268, 0.2162, 0.0593], ["Ta", 0.6459, 0.9077, 0.4379], ["Ta", 0.4671, 0.8676, 0.0436], ["O", 0.1542, 0.1884, 0.2312], ["O", 0.4021, 0.9398, 0.7733], ["O", 0.3209, 0.8279, 0.4115], ["O", 0.5994, 0.7909, 0.5289], ["Ta", 0.5062, 0.0621, 0.7955], ["O", 0.7239, 0.3758, 0.8486], ["Ta", 0.467, 0.2446, 0.5491], ["Ta", 0.7767, 0.4517, 0.9864], ["O", 0.1979, 0.9615, 0.3026], ["Hf", 0.6261, 0.6304, 0.4439], ["O", 0.4959, 0.9879, 0.4162], ["O", 0.4509, 0.5924, 0.4368], ["O", 0.3998, 0.3985, 0.5266], ["O", 0.147, 0.7467, 0.6227], ["Ta", 0.2983, 0.278, 0.9061], ["O", 0.0019, 0.3586, 0.2013], ["O", 0.5942, 0.7987, 0.1226], ["O", 0.0885, 0.2349, 0.4978], ["Ta", 0.8799, 0.4592, 0.51], ["O", 0.7658, 0.9399, 0.0579]]}, "run_times": ["r²SCAN and HSE06 on the channel's crystal in our DFT code (8 atoms): 8 s on 16 vCPUs (Intel Xeon).", "melt, quench and vibrations of the glass with PET-MAD, 6 runs (102 atoms): 1,448 to 2,273 s each on 4 vCPUs (AMD EPYC).", "r²SCAN relaxation of the glass in our DFT code, 6 runs (102 atoms): 154 to 651 s each on 16 vCPUs (AMD EPYC, Intel Xeon).", "levels of the glass in our DFT code, once with HSE06 and twice with dielectric-dependent PBE0, 6 runs (102 atoms): 283 to 591 s each on 16 vCPUs (AMD EPYC, Intel Xeon).", "melt and quench of the insulator on the channel with PET-MAD, 10 runs (265 atoms): 803 to 2,076 s each on 16 vCPUs (AMD EPYC, Intel Xeon).", "r²SCAN relaxation of the stack in our DFT code, 10 runs (361 atoms): 167 to 781 s each on 16 vCPUs (AMD EPYC, Intel Xeon)."]}